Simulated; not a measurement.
{"formula": "RbCaH3", "space_group": "Pm-3m", "property": "large polarons", "method": {"name": "r²SCAN, by Fröhlich's model and Feynman's solution of it, from the band masses, the Born charges and the vibrations at Γ", "program": "dft", "known_error": "In our tests on six simple semiconductors and halides, the electrons' coupling lay within 20% of the value that follows from measurements in five (listed by Devreese, arXiv:cond-mat/0004497) and was half of it in CuCl (whose measured phonon we took from memory), and holes, edges of d or f bands and compounds of Pb, Bi or Po weren't tested."}, "notes": ["Masses are in electron masses, at the polar phonons' energy from each band edge, and α is the Fröhlich coupling. The model leaves out short-range forces, which can trap a carrier whatever its α.", "The remaining notes are on the crystal's structure and ground state.", "The gap in r²SCAN is typically 20 to 30% too narrow, by our tests."], "structure": {"cell": {"a": 4.515}, "sites": [["Rb", "1a", 0, 0, 0], ["Ca", "1b", 0.5, 0.5, 0.5], ["H", "3c", 0, 0.5, 0.5]], "relaxed_in": "r²SCAN", "starting_structure": "a measured one from the Crystallography Open Database"}, "values": {"electron_frohlich_coupling": 2.29, "electron_polaron_binding_meV": 198, "electron_polaron_mass_m_e": 0.82, "hole_frohlich_coupling": 4.88, "hole_polaron_binding_meV": 440, "hole_polaron_mass_m_e": 11, "mean_longitudinal_polar_phonon_meV": 84}, "ground_state": {"method": "r²SCAN", "program": "dft", "energy_above_hull_meV_per_atom": 9, "magnetic_order": "none"}, "notes_on_the_results": {"notes": ["ε∞ is 2.96 and ε₀ is 9.70, and 1/ε∞ − 1/ε₀, as a mean over directions, is 0.235. The longitudinal polar modes that screen most lie between 15 and 153 meV. One mean stands for them only roughly.", "Electrons, at M: the conductivity mass is 0.52, and α uses ⟨√m⟩² = 0.53. Summed over the polar modes, α is 2.29, and with a mean phonon of 84 meV the length √(ħ/2mω) is 9.3 Å. The polaron is bound by 198 meV, and its mass is 0.82.", "Holes, at M: the conductivity mass is 2.4, and α uses ⟨√m⟩² = 2.4, over 2 bands. Summed over the polar modes, α is 4.88, and with a mean phonon of 84 meV the length √(ħ/2mω) is 4.4 Å. The polaron is bound by 440 meV, and its mass is 11. The bands' mixing, which is left out, would make the polaron heavier. By direction and band, the masses run from about 0.86 to 4.7 or more, so one mass stands for them only roughly. So heavy a carrier, with so short a length, may really be a small polaron, which this model doesn't describe. Another valley at X, 0.14 eV further from the gap, is left out."]}, "run_times": {"this_property": ["r²SCAN DFPT Γ-point phonons, permittivity and Born charges with their ground state (5 atoms, 5×5×5 k-mesh, further k-points of its own for the field's response): 12 s on 4 vCPUs (Intel Xeon).", "r²SCAN single point with band energies, 4 runs (5 atoms, 5×5×5 k-mesh): from 4 s to 5 s (both of those: bands at 14 k-points) on 4 vCPUs (Intel Xeon), summing to 18 s.", "Together these used 2.0 vCPU-minutes."]}}